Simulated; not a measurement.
{"formula": "Ni3Ge", "space_group": "Pmmn", "property": "Bader charges", "method": {"name": "r²SCAN, with Bader's analysis of the density", "program": "our DFT code", "known_error": "In our tests on over 100 crystals, our DFT code's and VASP's mean charges of an element differed by 0.01 e in the median, and by about 0.3 e at most, in perchlorates, where our DFT code's match a calculation with all the electrons."}, "notes": ["A Bader charge is not an oxidation state: in a salt it's usually smaller, and in an alloy it also counts how the atoms share the space.", "Our own script averages the atoms' charges, and gives any maximum of the density on a bond between two like atoms of a non-metal or metalloid to those atoms.", "Electrons between the atoms, as in an electride, count as an atom's unless the density has a maximum there."], "values": {"mean_charges_e": {"Ni": -0.06, "Ge": 0.17}, "mean_basin_volumes_Å3": {"Ni": 10.5, "Ge": 12.5}}, "structure": {"origin_choice": 2, "cell": {"a": 4.068, "b": 5.075, "c": 4.272}, "sites": [["Ni", "2a", 0.25, 0.25, 0.1814], ["Ni", "4e", 0.25, 0.5009, 0.6804], ["Ge", "2b", 0.25, 0.75, 0.1857]], "relaxed_in": "r²SCAN", "starting_structure": "a calculated one from the Alexandria database"}, "ground_state": {"method": "r²SCAN", "program": "our DFT code", "energy_above_hull_meV_per_atom": 38, "magnetic_order": "none"}, "notes_on_the_results": {"notes": ["The remaining notes are on the crystal's structure and ground state.", "The crystal lies 38 meV per atom above another structure of this formula, one from the Materials Project in space group Pm-3m."]}, "run_times": {"this_property": ["Our DFT code, r²SCAN single point with Bader charges (8 atoms, 960 k-points): 51 s on 4 vCPUs (AMD EPYC)."]}}